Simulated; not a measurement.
{"formula": "CuZn3InS5", "space_group": "P1", "property": "point defect", "of": {"defect": "interstitial H"}, "method": {"name": "r²SCAN supercell at one k-point, searched from several starting structures in PBEsol, corrected for its size, and set against HSE06's band edges", "program": "VASP 6.6.1, with our DFT code for the band edges and the permittivity, and pydefect 0.10.1 for the correction", "known_error": "Hydrogen's levels were 0.07 eV from measured ones on average in eight semiconductors; formation energies were 0.5 eV off for Schottky and Frenkel pairs, nearly all in halides, and a like calculation of neutral oxygen vacancies was 0.8 eV off."}, "notes": ["Charges from +1 to −1 were calculated, in a supercell of 80 atoms whose images lie 12.0 Å apart. There, at one mean-value k-point, away from Γ, VASP relaxed twelve defect structures with PBEsol, and then, with r²SCAN, the best at each charge that the defect held. A relaxation stops, often at its first step in the second functional, once it is predicted to gain under 4 meV more in the first or 8 meV in the second, and that gain is counted. One that runs out of steps may have up to 50 meV left. The size correction (after Kumagai and Oba) uses a static permittivity of 8.9 to 9.6 by axis.", "H₂ is taken as no richer than at 1000 K and 1 bar, and all else is at 0 K. Steam and hydrogen's other gaseous compounds are counted only as solids at 0 K, so in a crystal that hydrogen reduces easily the true formation energy is higher.", "Only its likeliest places were calculated, so a lower one may have been missed. Only the nearest neighbours are listed, so longer bonds may be left out.", "The remaining notes are on the crystal's structure and ground state.", "r²SCAN puts Cu's and Ag's filled d levels too high, so such a compound's gap is typically 0.6 to 1.1 eV too narrow, and can close."], "values": {"host_band_gap_eV": 2.18, "stable_charges": [1, -1], "transition_levels": [{"charges": "+1/-1", "above_valence_band_eV": 1.56, "below_conduction_band_eV": 0.62}], "formation_energy_with_fermi_level_at_valence_band_top_eV": {"+1": 0.41, "-1": 3.52}, "formation_energy_with_fermi_level_in_mid_gap_eV": 1.5, "growth_for_these_energies": {"favours_the_defect": "most", "chemical_potentials_from_elements_at_0_K_eV": {"H": -0.71}, "in_equilibrium_with": ["H₂ gas at 1000 K and 1 bar"]}}, "structure": {"cell": {"a": 6.321, "b": 6.658, "c": 10.172, "alpha": 109.11, "beta": 90.02, "gamma": 89.97}, "sites": [["Cu", "1a", 0, 0, 0], ["Cu", "1a", 0.4993, 0.8712, 0.3973], ["Zn", "1a", 0.0033, 0.2028, 0.4015], ["Zn", "1a", 0.4972, 0.265, 0.2067], ["Zn", "1a", 0.496, 0.4629, 0.5892], ["Zn", "1a", 0.4987, 0.6697, 0.0017], ["Zn", "1a", 0.9903, 0.4022, 0.7944], ["Zn", "1a", 0.9972, 0.7995, 0.598], ["In", "1a", 0.499, 0.0616, 0.7994], ["In", "1a", 0.9978, 0.5984, 0.1997], ["S", "1a", 0.3627, 0.9988, 0.0099], ["S", "1a", 0.3657, 0.4143, 0.7971], ["S", "1a", 0.3674, 0.7907, 0.5868], ["S", "1a", 0.3694, 0.1957, 0.3999], ["S", "1a", 0.3907, 0.6001, 0.2006], ["S", "1a", 0.8624, 0.88, 0.4077], ["S", "1a", 0.8675, 0.2478, 0.1984], ["S", "1a", 0.8677, 0.6714, 0.9895], ["S", "1a", 0.8672, 0.4698, 0.5974], ["S", "1a", 0.8913, 0.0678, 0.8014]], "relaxed_in": "r²SCAN", "starting_structure": "a calculated one from the Materials Project"}, "ground_state": {"method": "r²SCAN", "program": "our DFT code", "energy_above_hull_meV_per_atom": 11, "magnetic_order": "none"}, "notes_on_the_results": {"notes": ["Aligned by the mean electrostatic potential, HSE06's valence-band top lies 0.68 eV below r²SCAN's, and its conduction-band bottom 0.17 eV above r²SCAN's, whose gap is 1.33 eV with the supercell's settings. Unless it is said below, a deep level stays put while those edges move, so its depth changes by that edge's shift.", "The level (+1/−1) takes more than one electron at once (negative U), and there the charge 0 lies 0.59 eV higher by a hydrogen-like estimate.", "At a charge of +1, it has 1 S at 1.38 Å. At a charge of −1, it has 1 In at 1.87 Å and 1 Zn at 1.88 Å."]}, "run_times": {"this_property": ["Our DFT code, r²SCAN single point (20 atoms, 24 k-points): 15 s on 4 vCPUs (AMD EPYC 9R45).", "Our DFT code, HSE06 single point (20 atoms, 36 k-points): 3.3 min on 32 vCPUs (AMD EPYC).", "Our DFT code, r²SCAN single point with band energies (20 atoms, 75 k-points, bands at 4 k-points): 21 s on 16 vCPUs (AMD EPYC).", "Our DFT code, r²SCAN DFPT Γ-point phonons, permittivity and Born charges with their ground state (20 atoms, 60 k-points, further k-points of its own for the field's response): 7.4 min on 16 vCPUs (AMD EPYC).", "pydefect, finite-size charge corrections, 20 runs: 2 to 4 s each on 4 vCPUs, summing to 51 s.", "Its runs, timed or not, include those on the perfect crystal, and any on an element, but not those behind its hull of competing phases."]}}